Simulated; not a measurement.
{"formula": "La2Ir4CuSi3", "space_group": "P-4m2", "property": "optical response and colour of a metal", "method": {"name": "r²SCAN", "program": "dft", "known_error": "In our tests on 21 metals, its reflectance near 633 nm missed the measured one by 4 percentage points in the median, but by 19 to 28 in copper, TiN and AuAl₂, and in an earlier test by 38 in VN."}, "notes": ["The spectrum is that of independent particles, without local fields or spin–orbit coupling. The free electrons' damping isn't calculated, but taken as 0.1 eV. The transitions between bands are smeared by 0.1 eV, and their lifetimes, which would smooth peaks and dips, are left out.", "A reflectance is a flat surface's at normal incidence, and the colour is that of its mirror reflection in daylight. They and ε are means over polarisations. The film is free-standing and has that mean ε, and the sunlight is AM1.5G. The sphere is far smaller than the wavelength, and a value for a range is a mean over photon energy.", "r²SCAN misplaces the f levels of La, so the transitions from or to them are unreliable.", "The lowest plasmon is taken as the first energy at which ε₁ rises through zero with an ε₂ under 2, or under 5 if that zero is sharp. The strongest peak of energy loss can lie far higher. Over 8 eV ε₁ often grazes zero, so the plasmon can be many eV wide, and another zero could have counted. Its energy hasn't been tested against measurement."], "values": {"unscreened_plasma_energy_of_free_electrons_eV": 3.28, "least_unscreened_plasma_energy_over_polarisations_eV": 2.07, "polarisation_of_plasmon_and_onset": "across c", "lowest_plasmon_eV": 16.16, "interband_onset_eV": null, "reflectance_percent": {"450 nm": 49, "550 nm": 54, "633 nm": 54, "650 nm": 55}, "permittivity_at_633_nm": {"ε1": 0.94, "ε2": 21}, "interband_ε2": {"0.5 eV": 41, "0.75 eV": 33, "1 eV": 32, "1.25 eV": 22, "1.5 eV": 25, "2 eV": 20, "3 eV": 12, "5 eV": 7.9}, "colour_CIELAB": {"L*": 78, "a*": -1, "b*": 4, "C*": 4}, "sunlight_absorbed_by_an_opaque_piece_percent": 46, "daylight_through_a_10_nm_film_percent": 23, "width_of_hyperbolic_range_eV": 0.0, "absorption_of_a_small_sphere_in_water_um2_per_um3": {"400 to 700 nm": 15, "700 to 1350 nm": 4.5}, "mean_interband_ε2_from_800_to_2500_nm": 30}, "structure": {"cell": {"a": 4.17, "c": 10.109}, "sites": [["La", "2g", 0, 0.5, 0.2572], ["Ir", "1a", 0, 0, 0], ["Ir", "1b", 0.5, 0.5, 0], ["Ir", "2g", 0, 0.5, 0.6347], ["Cu", "1c", 0.5, 0.5, 0.5], ["Si", "1d", 0, 0, 0.5], ["Si", "2g", 0, 0.5, 0.8754]], "relaxed_in": "r²SCAN", "starting_structure": "a calculated one from the Alexandria database"}, "ground_state": {"method": "r²SCAN", "program": "dft", "energy_above_hull_meV_per_atom": 41, "magnetic_order": "none"}, "notes_on_the_results": {"notes": ["The free electrons' plasma energy is 3.28 eV (3.7 across c and 2.1 along c). The plasmon is given for light polarised across c, where the crystal conducts best. That polarisation's ε₁ first rises through zero at 0.87 eV, but with an ε₂ of 22 that is too damped to count as a plasmon. The lowest zero that is sharp, or has little loss, is the plasmon at 16.16 eV.", "Up to 8 eV, the mean ε₂ of the transitions between bands has a local peak of 29 at 1.7 eV. For light polarised across c, the ε₂ of the transitions between bands is already over 1 at 0.3 eV, the lowest energy that is looked at, so no onset is given. A clear window, in which it stays under 1 just above the plasmon, is looked for only where the plasmon lies under 5 eV.", "At 633 nm, by axis, ε is 2.3 + 22i across c and −1.7 + 19i along c.", "The absorption of a small sphere of it in water has no strong, clear peak between 0.5 and 5 eV, but rises to 52 μm² per μm³ by 5 eV. The sphere's plasmon needs ε₁ near −3.5 and a small ε₂.", "From 2.29 eV to 2.94 eV, ε₁ is negative for one polarisation and positive for another, and that is the widest of several such stretches. But to count as hyperbolic it has to be larger in size than ε₂ in both, and no such range is 0.05 eV wide. Within that stretch it comes nearest at 2.48 eV, where ε is −1.7 + 17i across c and 2.2 + 14i along c."]}, "run_times": {"this_property": ["r²SCAN single point with independent-particle optics (10 atoms, 384 k-points, 192-point k-mesh for the optics, 161 bands, k·p interpolation between the k-points): 96 s on 4 vCPUs (AMD EPYC)."]}}